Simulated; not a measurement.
{"property": "adsorption energy", "adsorbate": "Ta(NtBu)(NEt2)3", "adsorbate_name": "(tert-butylimido)tris(diethylamido)tantalum", "adsorbate_formula": "C16H39N4Ta", "surface": "a free monolayer of WS₂", "series": ["Adsorption of compounds of Ta on a free monolayer of WS₂, changing the ligands", "Adsorption of Ta(NtBu)(NEt2)3 on layered materials, changing the material"], "definition": "The energy of the slab with one adsorbate, less those of the relaxed clean slab and the free adsorbate, so that a negative one means binding. It has no zero-point, thermal or spin–orbit term.", "method": "Plane-wave PAW DFT, with a dipole correction and Gaussian smearing of 0.01 eV, extrapolated to none. r²SCAN+rVV10 relaxed the slabs at a cutoff of 570 eV with a shifted 2×2 mesh. rev-vdW-DF2, RPBE-D3, HSE06-D3 and ωB97M-V are self-consistent single points on those structures, at 510 eV (570 for ωB97M-V). D3 is the dftd3 library's, with zero damping for RPBE and Becke–Johnson damping for HSE06. The free adsorbate is in a box, at Γ, relaxed from a conformer that the learned potential OrbMol chose. The DFT code's cutoffs are the middle of a smooth edge, and its single points have its search for lower electronic states. The slab's runs have no spin, and that with the adsorbate was tested for a magnetic state.", "slab": "The sheet has the bulk crystal's lattice, and one atom is held so that it can't drift. Its cell has 32 S and 16 W, and one adsorbate on one side, which is 0.72 per nm².", "search": "The learned potential PET-MAD with D3 and another learned potential proposed poses from 240 starts and 48 further moves. DFT took a few steps in 10 trials, and went on to relax 4. The search was for the whole molecule, and didn't look for its reactions, whose products may lie much lower. Starts were put in contact, so a barrier may lie between the gas and a structure here.", "known_errors": "Against 9 measured energies of hydrocarbons, N₂ and CO on graphite or graphene, r²SCAN+rVV10 passed our check. It missed them by 0.01 eV on average (3% of their mean), and changes between like cases by 0.02 eV (7%). The other methods' errors in the energies were 6% in rev-vdW-DF2 and 6% in RPBE-D3. None of those adsorbates had Ta, so this case counts as unchecked. In 76 adsorptions of molecules on silicon and, less often, its oxide and nitride, mostly weak ones, the mean differences from our values corrected to CCSD(T) were 8% (0.05 eV) for r²SCAN+rVV10, 10% for rev-vdW-DF2, 12% for ωB97M-V, 15% for RPBE-D3 and 17% for HSE06-D3. In 70 random cases, two searches that were at least as thorough as this one differed by over 0.05 eV in five (by up to 1.2 eV, or about 50%), and in a sixth only one of them found a minimum with the molecule whole. So a lower structure is missed in a few per cent or more. In 25 cases, 1.3 to 2 times the area moved the energy by 0.02 eV on average (1%), and 0.19 at most. In 27 cases on nine crystalline faces, a slab half as thick again moved it by 0.01 eV on average (1%) and 0.08 at most, but on rutile TiO₂(110) the thickness moved it by up to 0.3 eV (12%).", "notes": ["Relaxed again without the slab, the molecule ended 0.01 eV below its first form in r²SCAN+rVV10, and the energies count from that lower one, which needn't be the lower in the other functionals."], "adsorption_energy_eV": {"r²SCAN+rVV10": -1.03, "rev-vdW-DF2": -0.98, "RPBE-D3": -1.18, "HSE06-D3": -1.52, "ωB97M-V": -1.26}, "agreement": "The 5 functionals agree on the sign. They span 0.54 eV, or 52% of r²SCAN+rVV10's value.", "log10_of_the_desorption_rate_per_s": {"about": "Only an estimate, which takes the binding energy for the barrier. Its prefactor of 1e16 per second is assumed, and could be off by two or three powers of ten. Each 0.1 eV of error in the energy is about another, and r²SCAN+rVV10 mostly binds too strongly, so the true rate is probably higher, and may lie outside the range. A reaction may come first.", "150 °C": {"r²SCAN+rVV10": 4, "range_over_the_functionals": [-2, 4]}, "300 °C": {"r²SCAN+rVV10": 7, "range_over_the_functionals": [3, 7]}}, "in_r²SCAN+rVV10": {"geometry": {"about": "A bond here is a distance within 0.4 Å of the sum of two covalent radii, or 0.3 Å with H.", "binding": "No atom of it is within bonding distance of the surface, and it has no ordinary hydrogen bond.", "pair_that_comes_nearest_to_a_bond_ang": {"adsorbate H to surface S": 2.72}, "height_of_its_lowest_C_over_the_outermost_S_ang": 3.19, "largest_move_in_the_slab_but_for_H_ang": {"S": 0.01}, "shortest_distance_to_its_periodic_images_ang": 3.37}, "parts_of_the_energy_eV": {"straining_the_slab": 0.0, "straining_the_adsorbate": 0.03, "between_its_periodic_images_without_the_slab": -0.06, "joining_the_two_in_those_shapes": -1.0}, "rVV10's_term_within_the_whole_eV": -0.88, "bader_charges_e": {"net_on_the_adsorbate's_atoms": 0.01}, "dipole_of_the_free_adsorbate_debye": 1.69, "shift_of_the_vacuum_level_on_adsorption_eV": -0.24, "structure": {"about": "In Å, from the slab's nearest atom, with z along the outward normal.", "cell_ang": [[12.682, 0.0, 0.0], [-6.341, 10.983, 0.0], [0.0, 0.0, 27.0]], "adsorbate": ["Ta -0.17 2.68 4.96", "C -3.65 3.92 3.28", "C -2.62 4.60 4.20", "C -2.10 5.88 3.54", "C -3.27 4.93 5.54", "N -1.52 3.70 4.40", "H -3.17 3.62 2.35", "H -4.48 4.60 3.05", "H -4.05 3.03 3.76", "H -2.92 6.59 3.36", "H -1.63 5.65 2.58", "H -1.36 6.37 4.18", "H -2.56 5.44 6.20", "H -3.60 4.02 6.04", "H -4.14 5.59 5.41", "C -2.21 -0.96 3.98", "C -1.58 0.32 3.45", "N -0.50 0.84 4.28", "C 0.63 -0.06 4.50", "C 1.30 -0.56 3.23", "H -2.58 -0.82 5.00", "H -1.50 -1.80 3.98", "H -3.05 -1.25 3.34", "H -2.33 1.10 3.37", "H -1.21 0.14 2.43", "H 0.32 -0.92 5.11", "H 1.38 0.47 5.10", "H 0.64 -1.22 2.66", "H 2.21 -1.11 3.46", "H 1.56 0.28 2.58", "C 3.77 2.60 3.69", "C 2.79 3.11 4.75", "N 1.49 3.51 4.22", "C 1.54 4.55 3.21", "C 2.13 5.88 3.69", "H 4.68 2.22 4.17", "H 4.06 3.39 3.00", "H 3.33 1.79 3.11", "H 3.26 3.95 5.29", "H 2.63 2.33 5.50", "H 2.11 4.21 2.33", "H 0.52 4.72 2.86", "H 3.19 5.79 3.94", "H 2.05 6.63 2.89", "H 1.60 6.25 4.56", "C 0.37 5.04 7.23", "C -0.22 3.78 7.84", "N -0.07 2.61 6.97", "C -0.25 1.35 7.69", "C -1.69 1.09 8.14", "H 0.23 5.89 7.90", "H -0.12 5.28 6.28", "H 1.43 4.91 7.03", "H -1.28 3.96 8.09", "H 0.29 3.57 8.79", "H 0.07 0.53 7.05", "H 0.42 1.34 8.57", "H -1.76 0.13 8.65", "H -2.04 1.86 8.84", "H -2.35 1.08 7.28"], "nearest_atoms_of_the_slab": ["S 0.00 0.00 0.00", "S 1.58 2.73 0.02", "S 3.18 5.49 0.02", "S -1.58 2.74 0.02", "S -4.76 2.74 0.01", "S 0.00 5.49 0.02", "S -3.17 5.49 0.01", "S 3.17 0.00 0.01", "S -3.17 0.00 0.02", "S 4.76 2.74 0.01", "S 1.58 -2.75 0.01", "S 1.59 8.24 0.02", "S -1.59 8.23 0.02", "S -6.34 5.49 0.02", "S -1.58 -2.75 0.02", "W -3.17 3.66 -1.55"]}}, "orbital_levels_from_the_vacuum_eV": {"about": "A thin slab's edges differ from a thick crystal's, and may be those of either face. An empty level within 1.2 eV of the vacuum is left out.", "r²SCAN+rVV10": {"clean_slab_over_the_whole_zone": {"highest_filled": -5.95, "lowest_empty": -3.98}, "free_adsorbate": {"highest_filled": -4.7}, "clean_slab_on_the_mesh": {"highest_filled": -6.01, "lowest_empty": -3.9}, "with_the_adsorbate_on_the_mesh": {"highest_filled": -4.71, "lowest_empty": -3.66, "shares_of_those_on_the_adsorbate": [0.99, 0.0]}}, "HSE06": {"clean_slab_over_the_whole_zone": {"highest_filled": -6.12, "lowest_empty": -3.79}, "free_adsorbate": {"highest_filled": -5.31}, "clean_slab_on_the_mesh": {"highest_filled": -6.19, "lowest_empty": -3.69}, "with_the_adsorbate_on_the_mesh": {"highest_filled": -5.29, "lowest_empty": -3.51, "shares_of_those_on_the_adsorbate": [0.99, 0.0]}}}, "runs_below": "They are those on the slab with its adsorbate, and any that ran out of memory. The references' had like inputs, and are left out with their warnings. The first steps were stopped after six on purpose, which the DFT code can call a failure.", "run_times": ["relaxations with a learned potential, and not DFT (108 atoms): 65 s on one shared H100.", "search for poses with the learned potential PET-MAD-S 1.6.0 and D3 (108 atoms): 1,638 s on 16 vCPUs (Intel Xeon).", "r²SCAN+rVV10 first steps from several poses in the DFT code, 3 runs (108 atoms): 367 to 996 s each on 8 vCPUs (AMD EPYC, Intel Xeon).", "r²SCAN+rVV10 relaxation, 4 runs (108 atoms): 252 to 872 s each on 8 vCPUs (AMD EPYC, Intel Xeon).", "run in the DFT code that needed more memory, 5 runs: 226 to 1,269 s each on 8 vCPUs (AMD EPYC, Intel Xeon).", "r²SCAN+rVV10 single point, 2 runs (108 atoms): 256 to 579 s each on 16 vCPUs (AMD EPYC, Intel Xeon).", "rev-vdW-DF2 and RPBE single points (108 atoms): 169 s on 8 vCPUs (Intel Xeon).", "HSE06 single point (108 atoms): 1,241 s on 16 vCPUs (Intel Xeon).", "ωB97M-V single point (108 atoms): 2,500 s on 16 vCPUs (AMD EPYC)."]}